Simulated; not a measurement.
{"formula": "IrZnIn4", "space_group": "I4/mcm", "property": "optical response and colour of a metal", "method": {"name": "r²SCAN", "program": "dft", "known_error": "In our tests on 21 metals, its reflectance near 633 nm missed the measured one by 4 percentage points in the median, but by 19 to 28 in copper, TiN and AuAl₂, and in an earlier test by 38 in VN."}, "notes": ["The spectrum is that of independent particles, without local fields or spin–orbit coupling. The free electrons' damping isn't calculated, but taken as 0.1 eV. The transitions between bands are smeared by 0.1 eV, and their lifetimes, which would smooth peaks and dips, are left out.", "A reflectance is a flat surface's at normal incidence, and the colour is that of its mirror reflection in daylight. They and ε are means over polarisations. The film is free-standing and has that mean ε, and the sunlight is AM1.5G. The sphere is far smaller than the wavelength, and a value for a range is a mean over photon energy. The dip is the lowest clear local minimum from 390 to 750 nm, and its place is only rough.", "The lowest plasmon is taken as the first energy at which ε₁ rises through zero with an ε₂ under 2, or under 5 if that zero is sharp. The strongest peak of energy loss can lie far higher. Over 8 eV ε₁ often grazes zero, so the plasmon can be many eV wide, and another zero could have counted. Its energy hasn't been tested against measurement."], "values": {"unscreened_plasma_energy_of_free_electrons_eV": 4.2, "least_unscreened_plasma_energy_over_polarisations_eV": 4.02, "polarisation_of_plasmon_and_onset": "along c", "lowest_plasmon_eV": 12.97, "interband_onset_eV": null, "reflectance_percent": {"450 nm": 56, "550 nm": 51, "633 nm": 48, "650 nm": 47}, "permittivity_at_633_nm": {"ε1": 3.1, "ε2": 18}, "dip_in_reflectance": {"wavelength_nm": 660, "reflectance_percent": 47}, "interband_ε2": {"0.5 eV": 83, "0.75 eV": 57, "1 eV": 36, "1.25 eV": 26, "1.5 eV": 18, "2 eV": 17, "3 eV": 20, "5 eV": 7.0}, "colour_CIELAB": {"L*": 77, "a*": -3, "b*": -5, "C*": 5}, "sunlight_absorbed_by_an_opaque_piece_percent": 40, "daylight_through_a_10_nm_film_percent": 22, "width_of_hyperbolic_range_eV": 0.0, "absorption_of_a_small_sphere_in_water_um2_per_um3": {"400 to 700 nm": 12, "700 to 1350 nm": 6.4}, "mean_interband_ε2_from_800_to_2500_nm": 41}, "structure": {"cell": {"a": 6.905, "c": 10.47}, "sites": [["Ir", "4a", 0, 0, 0.25], ["Zn", "4c", 0, 0, 0], ["In", "16l", 0.1575, 0.6575, 0.1389]], "relaxed_in": "r²SCAN", "starting_structure": "a calculated one from the Alexandria database"}, "ground_state": {"method": "r²SCAN", "program": "dft", "energy_above_hull_meV_per_atom": 19, "magnetic_order": "none"}, "notes_on_the_results": {"notes": ["The free electrons' plasma energy is 4.20 eV (4.0 across c and 4.5 along c). The plasmon is given for light polarised along c, where the crystal conducts best. That polarisation's ε₁ first rises through zero at 1.58 eV, but with an ε₂ of 23 that is too damped to count as a plasmon. The lowest zero that is sharp, or has little loss, is the plasmon at 12.97 eV.", "Up to 8 eV, the mean ε₂ of the transitions between bands has a local peak of 23 at 2.5 eV. For light polarised along c, the ε₂ of the transitions between bands is already over 1 at 0.3 eV, the lowest energy that is looked at, so no onset is given. A clear window, in which it stays under 1 just above the plasmon, is looked for only where the plasmon lies under 5 eV.", "At 633 nm, by axis, ε is 5.7 + 13i across c and −2.1 + 27i along c. Depending on the polarisation, it reflects 42% across c and 60% along c, a contrast of 18 points.", "Between 0.5 and 5 eV, a small sphere of it in water absorbs with its most prominent peak at 1.76 eV, where its cross-section for each volume is 11 μm² per μm³ and ε is 0.62 + 13i for the polarisation that absorbs most. By 5 eV that cross-section has risen further, to 70. The sphere's plasmon needs ε₁ near −3.5 and a small ε₂.", "From 1.88 eV to 3.11 eV, ε₁ is negative for one polarisation and positive for another, and that is the widest of several such stretches. But to count as hyperbolic it has to be larger in size than ε₂ in both, and no such range is 0.05 eV wide. Within that stretch it comes nearest at 2.49 eV, where ε is 6.6 + 23i across c and −6.9 + 24i along c."]}, "run_times": {"this_property": ["r²SCAN single point with independent-particle optics (12 atoms, 245 k-points, 165 bands, k·p interpolation between the k-points): 1.9 min on 4 vCPUs (AMD EPYC)."]}}